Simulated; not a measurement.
{"formula": "MgMn2(BO3)2", "space_group": "R-3", "property": "band gap", "method": {"name": "HSE06, without phonons or spin–orbit coupling", "program": "dft"}, "notes": ["Excitations within a partly filled d shell can absorb light far below this gap.", "Coordinates of k are in the reciprocal axes of the conventional cell.", "The remaining notes are on the crystal's structure and ground state.", "r²SCAN+U can choose the wrong magnetic order, or give one to a crystal that really has none."], "caution": "The crystal's structure or ground state is in some doubt; see the notes after the results.", "structure": {"cell": {"a": 4.861, "c": 15.802}, "sites": [["Mg", "3a", 0, 0, 0], ["Mn", "6c", 0, 0, 0.1933], ["B", "6c", 0, 0, 0.4146], ["O", "18f", 0.0303, 0.4054, 0.2499]], "relaxed_in": "r²SCAN+U (U = 1.7 eV on Mn)", "starting_structure": "a calculated one from the Alexandria database"}, "values": {"band_gap_eV": 4.9, "gap_type": "indirect", "valence_top_at": "zone-boundary point k = (0.5, 0, 0.5)", "conduction_bottom_at": "Γ", "least_direct_gap_eV": 5.1, "least_direct_gap_at": "Γ", "sizes_of_the_largest_moments_within_atomic_spheres_μB": {"Mn": 4.17}}, "ground_state": {"method": "r²SCAN+U", "program": "dft", "energy_above_hull_meV_per_atom": 8, "band_gap_eV": 3.89, "magnetic_order": "antiferromagnetic"}, "notes_on_the_results": {"notes": ["The remaining notes are on the crystal's structure and ground state.", "The crystal's relaxation moved far from the starting structure.", "The crystal's relaxation began in space group P-1 with 11 atoms in the primitive cell, and ended within 0.03 Å of the higher symmetry of space group R-3."], "on_the_method": {"known_error": "We have no test on such salts of divalent manganese, and in our tests on ten ionic halides without moments, to which it gave 4 to 6 eV, HSE06 was 1.1 to 2.6 eV narrower than the measured band gap."}}, "run_times": {"this_property": ["HSE06 single point with band energies (11 atoms, 4×4×4 k-mesh, bands at 1 k-point, spin-polarised): 24 s on 16 vCPUs (AMD EPYC)."]}}